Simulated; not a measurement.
{"formula": "K3AuO", "space_group": "Pm-3m", "property": "electric field gradients and quadrupole couplings", "method": {"name": "r²SCAN+rVV10", "program": "dft", "known_error": "In our tests on 74 crystals, 83 quadrupole couplings of various elements lay typically 10% from the measured ones, and within 25% four times in five, though small ones can be far off."}, "notes": ["The gradients are for atoms at rest. Vzz is the tensor's principal value of largest size. A coupling is the size of eQVzz/h, for the isotope's tabulated quadrupole moment Q (Stone, IAEA, INDC(NDS)-0833, 2021).", "Spin–orbit coupling is left out, which can move the gradients at and beside Au. In our tests it moved some heavy elements' by next to nothing, and Bi's in Bi₂Se₃ by over half."], "caution": "The crystal's structure or ground state is in some doubt; see the notes after the results.", "structure": {"cell": {"a": 5.178}, "sites": [["K", "3c", 0, 0.5, 0.5], ["Au", "1a", 0, 0, 0], ["O", "1b", 0.5, 0.5, 0.5]], "relaxed_in": "r²SCAN+rVV10", "starting_structure": "a calculated one from the Open Quantum Materials Database"}, "values": {"sites": {"K": {"Vzz_1e21_V_per_m2": -9.04, "asymmetry": 0.0, "Vzz_axis": "along ⟨100⟩ (towards a neighbouring O)", "isotope": "39K", "quadrupole_coupling_size_MHz": 13.2, "highest_NQR_line_MHz": 6.59}, "Au": {"Vzz_1e21_V_per_m2": 0.0}, "O": {"Vzz_1e21_V_per_m2": 0.0}}}, "ground_state": {"method": "r²SCAN+rVV10", "program": "dft", "energy_above_hull_meV_per_atom": 31, "magnetic_order": "none"}, "notes_on_the_results": {"notes": ["Among the atoms of K, Vzz lies along 3 different directions.", "The remaining notes are on the crystal's structure and ground state.", "The crystal's relaxation began in space group I4/mcm with 10 atoms in the primitive cell, and ended within 0.03 Å of the higher symmetry of space group Pm-3m.", "Learned potentials relaxed some other structures of this formula and put them higher, and DFT didn't calculate them, so one may still be lower.", "In our tests on compounds of Rh, Ir, Pd, Pt or Au with oxygen or a halogen, so narrow a gap in r²SCAN+rVV10 was typically 45 to 65% narrower than HSE06's, which may itself be too wide."]}, "run_times": {"this_property": ["r²SCAN+rVV10 single point with electric field gradients (5 atoms, 7×7×7 k-mesh): 10 s on 4 vCPUs (Intel Xeon)."]}}